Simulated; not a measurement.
{"material": "amorphous SiO₂/largely crystalline HfO₂ with an oxide layer of 75% Y and 25% Sc", "family": "dipole layers between amorphous silica and largely crystalline hafnia", "design": {"dopant": "Y", "codopant": "Sc", "share": 25}, "added_cations_1e14_per_cm2": {"Sc": 1.81, "Y": 5.44}, "method": "Learned potentials made this structure. NEP89 quenched the two films, and PET-MAD relaxed them, and then, with every mass set to 25 u, melted the middle of the stack at 5000 K, held it at 3200 K for 4.5 ps, cooled it to 1400 K in 9 ps and then to 100 K, and relaxed it. r²SCAN at 500 eV (PAW, Γ point, dipole correction) then relaxed it for up to 12 steps, towards 0.12 eV/Å. Atoms tagged 0 stayed where the potentials put them, and those tagged 2 moved as one body. The undoped stacks' and crystalline oxides' values were calculated beforehand in the DFT code, with the same PAW files. A threshold shift is the vacuum step of a blank, which is the same stack with a layer of HfO₂, less this stack's.", "check_against_measurements": "This method missed its check: for six elements, differences between mean shifts were 0.32 V off, where 0.25 was allowed and predicting no change gives 0.44. That supports a large change's direction, and not its size. The other quantities are unchecked. Measured with Sc alone, in other stacks: −0.05 V for a whole film of its oxide, with fixed charge taken out (Adachi et al., ECS Transactions 11(4), 157, 2007). Measured with Y alone, in other stacks: −0.14 V for 0.1 nm of its oxide, and −0.22 V for 0.7 nm (Zheng et al., IEEE Transactions on Electron Devices, 2022).", "limits": "There is no silicon channel, gate metal or fixed charge, and the layer was put at the interface by hand. The potentials have no explicit long-range electrostatics. PET-MAD's energies favour large dipoles more than r²SCAN's do, so it probably exaggerates differences between layers. The slab's free faces can set its gap. The melt's height is fixed by an assumed volume for each oxide, which the added thickness mostly repeats.", "note": "This is one small glass. Its step scatters from glass to glass by 0.6 to 1.2 V, depending on the layer, so only the mean of many is a prediction. A state's shares are as the DFT code divides it among the atoms, and another division would give other shares.", "zero_of_the_shifts": "The blank only adds HfO₂ to HfO₂, which should shift nothing, yet its vacuum step lies 0.26 ± 0.05 V from that of the stack with no layer, for an unknown cause. So the zero of these shifts is unsure by about that much, and those from the blank were mostly more negative than the measured ones.", "threshold_shift_of_all_cells_V": {"mean": -0.371, "standard_error": 0.071, "cells": 128, "mean_from_the_stack_with_no_layer": -0.106}, "r2SCAN": {"vacuum_step_hafnia_less_silica_eV": -1.527, "slab_gap_eV": 4.229, "highest_filled_state_shares": {"Si": 0.01, "O": 0.95, "Hf": 0.02, "Sc": 0.01, "Y": 0.01}, "lowest_empty_state_shares": {"Si": 0.01, "O": 0.49, "Hf": 0.44, "Sc": 0.01, "Y": 0.06}, "threshold_shift_V": -0.013, "largest_force_left_eV_per_angstrom": 0.117, "dopants": {"Sc": {"effective_coordination_number": 3.52, "oxygen_bond_angstrom": 1.994, "share_of_its_oxygens_on_Si": 0.71, "share_of_its_oxygens_on_Hf": 0.29}, "Y": {"effective_coordination_number": 5.52, "oxygen_bond_angstrom": 2.268, "share_of_its_oxygens_on_Si": 0.46, "share_of_its_oxygens_on_Hf": 0.71}}, "Si_O_Si_bridges": 39, "oxygens_on_one_Si": 18, "O_O_bonds": 0}, "structure_from_the_learned_potentials": {"cell_angstrom": [10.5, 10.5, 30.0], "elements": "Si O Si O O O O Si Si Si O Si Si O O O O O Si O O O Si Si O O Si O O Si Si O Si O O O O O Si O O Si O O O O O Si Si O O O O Si Si O O O O O O Si Si O O O O Si O Si O O O Hf Hf O Hf Hf O Hf Hf O O O O O O O O O Hf Hf Hf O O O O O O O Hf Hf Hf Hf O O O O Hf O O O Hf O O Hf O O O O O Hf O O O O O Hf O O O O Hf O Hf Hf Hf Hf O O O O O Hf O O O O Sc Y O O Y O Y Y O O Sc Y Y O O O", "tags": "11111001000011011001110101010110000100111000010100101100000111001011101122211121121121111122211112121112121211111212221211212212111211111211122111111111111111111111", "positions_angstrom": [[6.495, 6.75, 10.115], [3.159, 6.738, 16.257], [1.849, 0.944, 12.11], [1.728, 1.851, 15.335], [8.518, 9.602, 12.276], [4.228, 0.771, 6.399], [3.615, 0.023, 8.753], [0.287, 5.254, 10.076], [8.544, 1.323, 6.514], [1.654, 8.799, 7.019], [7.317, 7.693, 6.496], [6.32, 3.353, 6.551], [5.881, 6.6, 15.052], [7.376, 3.22, 10.251], [10.498, 6.438, 8.94], [6.988, 5.667, 11.213], [9.406, 4.667, 10.626], [3.289, 8.769, 6.85], [4.272, 9.977, 7.368], [6.94, 8.176, 10.716], [0.568, 0.02, 12.688], [9.064, 6.938, 18.31], [1.027, 1.058, 6.23], [5.922, 3.017, 9.591], [3.034, 5.487, 8.416], [5.138, 2.04, 10.641], [7.544, 6.204, 7.138], [1.009, 5.913, 11.342], [8.376, 9.32, 8.379], [7.084, 9.588, 11.449], [7.964, 4.354, 11.244], [3.107, 3.1, 7.525], [0.102, 6.146, 7.36], [7.594, 2.522, 5.966], [7.888, 10.376, 6.099], [7.955, 3.817, 12.75], [9.104, 5.886, 6.831], [1.35, 9.315, 8.56], [1.302, 3.061, 14.22], [9.829, 0.092, 10.266], [3.427, 5.046, 11.147], [2.081, 4.222, 8.06], [1.308, 1.248, 7.836], [0.946, 4.78, 7.053], [2.177, 1.953, 5.452], [1.516, 2.397, 12.705], [8.712, 1.345, 8.159], [0.938, 7.22, 12.282], [7.343, 9.203, 7.099], [6.665, 4.953, 6.558], [5.784, 9.924, 12.367], [1.139, 9.95, 5.972], [7.262, 0.24, 10.292], [4.024, 5.477, 9.739], [8.544, 0.18, 9.283], [5.803, 9.532, 7.491], [6.145, 2.661, 8.029], [0.892, 7.412, 6.71], [7.179, 6.339, 8.717], [5.773, 8.234, 15.301], [1.187, 4.024, 9.436], [10.02, 9.738, 11.641], [2.012, 0.276, 8.947], [4.918, 3.121, 5.714], [4.936, 3.397, 13.323], [10.025, 1.533, 5.87], [1.88, 0.793, 10.492], [2.294, 8.073, 16.495], [5.172, 4.408, 9.404], [3.613, 2.255, 6.225], [4.879, 6.869, 9.908], [0.272, 8.374, 11.314], [2.012, 9.624, 22.699], [9.018, 7.953, 23.83], [0.279, 5.516, 22.221], [6.615, 0.418, 17.091], [9.026, 2.596, 21.565], [7.696, 0.552, 15.446], [9.028, 4.527, 22.727], [3.922, 5.561, 17.81], [5.464, 7.876, 20.153], [7.269, 6.708, 23.957], [2.262, 4.329, 14.248], [7.217, 6.349, 20.265], [5.516, 1.561, 23.404], [2.072, 1.57, 19.55], [0.496, 8.908, 20.084], [2.723, 8.572, 18.03], [1.947, 5.976, 18.48], [4.917, 6.474, 13.724], [3.759, 0.225, 23.236], [7.26, 0.225, 23.248], [5.516, 7.961, 23.823], [7.289, 3.59, 21.191], [3.753, 3.613, 21.172], [9.972, 5.42, 16.384], [0.304, 1.051, 21.405], [3.771, 9.147, 24.54], [0.59, 3.383, 17.657], [9.019, 1.557, 23.42], [0.085, 0.336, 19.404], [5.118, 1.526, 12.526], [3.833, 0.349, 19.618], [3.779, 5.52, 22.22], [3.839, 6.316, 20.214], [2.018, 1.561, 23.402], [7.242, 1.034, 21.422], [2.007, 7.054, 22.023], [9.38, 3.409, 16.39], [3.789, 1.145, 21.459], [8.945, 9.705, 18.864], [3.854, 0.879, 17.604], [2.012, 2.621, 21.609], [5.529, 4.534, 22.717], [5.38, 7.247, 18.223], [0.258, 0.223, 23.247], [5.509, 7.053, 22.017], [3.768, 6.706, 23.96], [10.452, 7.054, 13.519], [0.264, 9.143, 24.548], [7.318, 3.168, 16.078], [7.308, 0.218, 19.528], [7.258, 9.146, 24.548], [5.498, 9.714, 19.091], [2.028, 4.531, 22.718], [0.269, 6.702, 23.966], [7.294, 8.906, 20.528], [7.284, 5.517, 22.219], [0.177, 6.281, 20.276], [8.76, 4.176, 18.319], [5.541, 1.699, 19.618], [5.518, 9.626, 22.688], [2.114, 2.119, 17.366], [3.574, 8.953, 20.432], [10.46, 5.332, 18.356], [9.064, 7.896, 20.053], [5.528, 2.661, 21.607], [2.015, 7.956, 23.828], [7.395, 6.07, 14.754], [0.883, 0.418, 17.56], [0.281, 3.607, 21.102], [9.022, 7.05, 22.022], [9.012, 9.62, 22.702], [2.096, 7.538, 19.911], [3.316, 0.483, 12.735], [0.721, 8.214, 16.185], [8.969, 1.602, 19.664], [2.46, 7.573, 12.74], [6.75, 3.821, 14.213], [4.876, 9.23, 17.035], [9.354, 1.369, 16.058], [3.034, 9.22, 15.5], [0.407, 10.351, 15.513], [3.483, 3.61, 17.236], [9.37, 7.181, 15.244], [4.074, 8.63, 13.554], [6.601, 1.465, 13.979], [5.475, 4.431, 18.641], [3.609, 5.037, 13.051], [5.475, 2.588, 17.552], [7.152, 5.634, 18.157], [5.467, 5.546, 16.235], [8.829, 9.444, 15.194], [10.272, 3.384, 14.583]]}, "structure_after_r2SCAN": {"cell_angstrom": [10.5, 10.5, 30.0], "elements": "Si O Si O O O O Si Si Si O Si Si O O O O O Si O O O Si Si O O Si O O Si Si O Si O O O O O Si O O Si O O O O O Si Si O O O O Si Si O O O O O O Si Si O O O O Si O Si O O O Hf Hf O Hf Hf O Hf Hf O O O O O O O O O Hf Hf Hf O O O O O O O Hf Hf Hf Hf O O O O Hf O O O Hf O O Hf O O O O O Hf O O O O O Hf O O O O Hf O Hf Hf Hf Hf O O O O O Hf O O O O Sc Y O O Y O Y Y O O Sc Y Y O O O", "tags": "11111001000011011001110101010110000100111000010100101100000111001011101122211121121121111122211112121112121211111212221211212212111211111211122111111111111111111111", "positions_angstrom": [[6.485, 6.784, 10.099], [3.115, 6.992, 15.964], [1.805, 1.064, 12.044], [1.679, 2.047, 15.085], [8.524, 9.582, 12.209], [4.228, 0.771, 6.399], [3.615, 0.023, 8.753], [0.267, 5.25, 10.074], [8.544, 1.323, 6.514], [1.654, 8.799, 7.019], [7.317, 7.693, 6.496], [6.32, 3.353, 6.551], [5.846, 6.8, 14.851], [7.333, 3.228, 10.29], [10.498, 6.438, 8.94], [6.992, 5.717, 11.203], [9.383, 4.642, 10.596], [3.289, 8.769, 6.85], [4.272, 9.977, 7.368], [6.908, 8.223, 10.678], [0.516, 0.166, 12.667], [8.987, 7.202, 17.899], [1.027, 1.058, 6.23], [5.904, 3.044, 9.575], [3.034, 5.487, 8.416], [5.068, 2.068, 10.57], [7.544, 6.204, 7.138], [0.914, 5.937, 11.37], [8.376, 9.32, 8.379], [7.064, 9.634, 11.412], [7.942, 4.387, 11.236], [3.107, 3.1, 7.525], [0.102, 6.146, 7.36], [7.594, 2.522, 5.966], [7.888, 10.376, 6.099], [7.893, 3.908, 12.764], [9.104, 5.886, 6.831], [1.35, 9.315, 8.56], [1.251, 3.259, 13.993], [9.837, 0.125, 10.243], [3.356, 5.056, 11.066], [2.081, 4.222, 8.06], [1.308, 1.248, 7.836], [0.946, 4.78, 7.053], [2.177, 1.953, 5.452], [1.511, 2.566, 12.504], [8.712, 1.345, 8.159], [0.933, 7.281, 12.254], [7.343, 9.203, 7.099], [6.665, 4.953, 6.558], [5.754, 10.008, 12.292], [1.139, 9.95, 5.972], [7.259, 0.286, 10.268], [4.029, 5.5, 9.709], [8.544, 0.18, 9.283], [5.803, 9.532, 7.491], [6.145, 2.661, 8.029], [0.892, 7.412, 6.71], [7.179, 6.339, 8.717], [5.677, 8.421, 15.07], [1.183, 4.034, 9.438], [10.035, 9.783, 11.614], [2.012, 0.276, 8.947], [4.918, 3.121, 5.714], [4.808, 3.539, 13.185], [10.025, 1.533, 5.87], [1.854, 0.83, 10.455], [2.26, 8.328, 16.226], [5.201, 4.459, 9.384], [3.613, 2.255, 6.225], [4.867, 6.898, 9.902], [0.436, 8.506, 11.269], [1.903, 9.872, 22.343], [8.909, 8.2, 23.474], [0.17, 5.764, 21.865], [6.612, 0.689, 16.982], [8.91, 2.843, 21.212], [7.67, 0.841, 15.325], [8.918, 4.774, 22.371], [3.834, 5.812, 17.554], [5.39, 8.118, 19.809], [7.16, 6.955, 23.601], [2.178, 4.536, 14.125], [7.143, 6.611, 19.899], [5.407, 1.808, 23.048], [1.977, 1.843, 19.244], [0.404, 9.165, 19.748], [2.716, 8.837, 17.749], [1.86, 6.264, 18.164], [5.014, 6.609, 13.46], [3.65, 0.473, 22.88], [7.151, 0.472, 22.892], [5.406, 8.209, 23.467], [7.181, 3.847, 20.843], [3.642, 3.873, 20.822], [10.033, 5.63, 16.086], [0.187, 1.312, 21.058], [3.662, 9.395, 24.184], [0.494, 3.596, 17.382], [8.91, 1.804, 23.064], [-0.022, 0.587, 19.077], [5.011, 1.661, 12.474], [3.713, 0.581, 19.307], [3.67, 5.767, 21.864], [3.754, 6.564, 19.846], [1.908, 1.808, 23.046], [7.139, 1.301, 21.076], [1.898, 7.302, 21.667], [9.316, 3.678, 16.077], [3.67, 1.408, 21.124], [8.862, 9.945, 18.526], [3.788, 1.13, 17.295], [1.906, 2.875, 21.261], [5.42, 4.781, 22.361], [5.327, 7.503, 17.87], [0.149, 0.47, 22.891], [5.4, 7.301, 21.661], [3.659, 6.953, 23.604], [10.407, 7.31, 13.457], [0.155, 9.39, 24.192], [7.241, 3.353, 15.851], [7.213, 0.464, 19.171], [7.149, 9.393, 24.192], [5.373, 9.957, 18.821], [1.919, 4.778, 22.362], [0.16, 6.95, 23.61], [7.21, 9.151, 20.173], [7.174, 5.765, 21.863], [0.056, 6.548, 19.931], [8.677, 4.45, 17.991], [5.411, 1.95, 19.318], [5.408, 9.873, 22.332], [2.039, 2.366, 17.098], [3.464, 9.2, 20.159], [10.407, 5.544, 18.054], [8.962, 8.132, 19.677], [5.422, 2.909, 21.262], [1.906, 8.204, 23.472], [7.397, 6.318, 14.759], [0.863, 0.632, 17.293], [0.172, 3.87, 20.731], [8.912, 7.297, 21.666], [8.903, 9.868, 22.346], [1.999, 7.822, 19.594], [3.248, 0.574, 12.683], [0.684, 8.49, 15.993], [8.859, 1.853, 19.309], [2.496, 7.452, 12.708], [6.546, 4.079, 14.085], [4.805, 9.51, 16.754], [9.351, 1.64, 15.858], [2.982, 9.464, 15.219], [0.358, 10.59, 15.252], [3.38, 3.872, 17.034], [9.312, 7.474, 15.195], [4.069, 8.753, 13.359], [6.442, 1.582, 13.906], [5.409, 4.7, 18.377], [3.483, 5.313, 12.943], [5.382, 2.86, 17.301], [7.073, 5.88, 17.785], [5.345, 5.665, 15.927], [8.754, 9.726, 15.053], [10.212, 3.567, 14.281]]}, "run_times": ["melt and quench of 2 cells with the learned potential PET-MAD, 64 runs (164 atoms): 2,374 to 6,176 s each on 4 vCPUs (AMD EPYC, Intel Xeon).", "r²SCAN relaxation, 128 runs (164 atoms): 116 to 1,543 s each on 16 vCPUs (AMD EPYC, Intel Xeon).", "HSE06 single point, 4 runs (164 atoms): 417 to 856 s each on 16 vCPUs (AMD EPYC, Intel Xeon)."]}